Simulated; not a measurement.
{"formula": "Ca4MgAg3", "space_group": "P4/mmm", "property": "electric field gradients and quadrupole couplings", "method": {"name": "r²SCAN", "program": "dft", "known_error": "In our tests on 74 crystals, 83 quadrupole couplings of various elements lay typically 10% from the measured ones, and within 25% four times in five, though small ones can be far off."}, "notes": ["The gradients are for atoms at rest. Vzz is the tensor's principal value of largest size. A coupling is the size of eQVzz/h, for the isotope's tabulated quadrupole moment Q (Stone, IAEA, INDC(NDS)-0833, 2021). A site's number counts its element's sites in the structure's order."], "caution": "Some of these results are doubtful; see the notes after them.", "structure": {"cell": {"a": 5.27, "c": 7.593}, "sites": [["Ca", "4i", 0, 0.5, 0.2608], ["Mg", "1a", 0, 0, 0], ["Ag", "1b", 0, 0, 0.5], ["Ag", "1c", 0.5, 0.5, 0], ["Ag", "1d", 0.5, 0.5, 0.5]], "relaxed_in": "r²SCAN", "starting_structure": "a calculated one from the Alexandria database"}, "values": {"sites": {"Ca": {"Vzz_1e21_V_per_m2": 0.09, "asymmetry": 0.74, "isotope": "43Ca", "quadrupole_coupling_size_MHz": 0.089, "highest_NQR_line_MHz": 0.018}, "Mg": {"Vzz_1e21_V_per_m2": -0.15, "asymmetry": 0.0, "Vzz_axis": "along c", "isotope": "25Mg", "quadrupole_coupling_size_MHz": 0.698, "highest_NQR_line_MHz": 0.21}, "Ag1": {"Vzz_1e21_V_per_m2": -3.37, "asymmetry": 0.0}, "Ag2": {"Vzz_1e21_V_per_m2": 3.12, "asymmetry": 0.0}, "Ag3": {"Vzz_1e21_V_per_m2": 0.54, "asymmetry": 0.0}}}, "ground_state": {"method": "r²SCAN", "program": "dft", "energy_above_hull_meV_per_atom": 68, "magnetic_order": "none"}, "notes_on_the_results": {"notes": ["At Mg, a coarser mesh of k-points changes the gradient by 9%.", "At Ca, Ag1, Ag2 and Ag3, a coarser mesh of k-points may change the gradient by up to a quarter, or by 0.04 × 10²¹ V/m² where it is small."]}, "run_times": {"this_property": ["r²SCAN single point with electric field gradients (8 atoms, 1,936 k-points): 13 s on 16 vCPUs (AMD EPYC).", "r²SCAN single point with electric field gradients (8 atoms, 864 k-points): 26 s on 4 vCPUs (AMD EPYC).", "Together these used 5.2 vCPU-minutes."]}}